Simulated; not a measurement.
{"formula": "Sc4RuRh3", "space_group": "Pmmm", "property": "Mössbauer parameters", "of": {"nucleus": "99Ru"}, "method": {"name": "r²SCAN", "program": "dft", "known_error": "In our tests its isomer shifts missed 11 measured ones by 0.06 mm/s on average, of a range of 1.9."}, "notes": ["The parameters are for atoms at rest. Velocities are for the γ ray of 89.4 keV. The coupling is eQVzz, for the excited level's tabulated quadrupole moment Q of +231 mb (Stone, IAEA, INDC(NDS)-0833, 2021).", "The isomer shift is against Ru metal, from the density at the nucleus by a straight line that is fitted to the measured shifts of 11 sites. Four of those are complex ions, which we calculated in salts of our own choice. We haven't compared this nucleus's calculated couplings with measured ones."], "values": {"sites": {"Ru": {"isomer_shift_mm_per_s": -0.15, "quadrupole_coupling_mm_per_s": -0.3, "Vzz_1e21_V_per_m2": -3.85, "asymmetry": 0.34, "Vzz_axis": "along a"}}}, "structure": {"cell": {"a": 3.209, "b": 4.53, "c": 9.046}, "sites": [["Sc", "1a", 0, 0, 0], ["Sc", "1c", 0, 0, 0.5], ["Sc", "2r", 0, 0.5, 0.246], ["Ru", "1f", 0.5, 0.5, 0], ["Rh", "1h", 0.5, 0.5, 0.5], ["Rh", "2s", 0.5, 0, 0.2519]], "relaxed_in": "r²SCAN", "starting_structure": "a calculated one from the Alexandria database"}, "ground_state": {"method": "r²SCAN", "program": "dft", "energy_above_hull_meV_per_atom": 0, "magnetic_order": "none"}, "notes_on_the_results": {"notes": ["By Löwdin's projections, Ru's d orbitals hold 7.62 electrons, and dxy + dx²−y² − (dxz + dyz)/2 − dz² is −0.01, with z along the axis of Vzz. These counts move charge from anions to cations, so they compare only between sites with like neighbours, and to about 0.03 electron. A positive imbalance makes Vzz more positive, but uneven p orbitals, which aren't counted, often outweigh it."]}, "run_times": {"this_property": ["r²SCAN single point with electric field gradients, 2 runs (8 atoms): 15 s (1,400 k-points) and 27 s (2,964 k-points) on 16 vCPUs (AMD EPYC).", "r²SCAN single point (8 atoms, 640 k-points): 34 s on 4 vCPUs (AMD EPYC).", "Together these used 13 vCPU-minutes."]}}